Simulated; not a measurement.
{"formula": "CuTiPSe5", "space_group": "P-1", "property": "point defect", "of": {"defect": "Al on Ti's site", "site": ["Ti", "2i", 0.2256, 0.4997, 0.4998]}, "method": {"name": "r²SCAN+rVV10 supercell at one k-point, searched from several starting structures in PBEsol, corrected for its size, and set against HSE06's band edges", "program": "VASP 6.6.1, with our DFT code for the band edges and the permittivity, and pydefect 0.10.1 for the correction", "known_error": "Twenty-four acceptors' levels were 0.26 eV from measured ones on average, and mostly too deep, and localised holes were up to 0.8 eV too deep; formation energies were 0.5 eV off for Schottky and Frenkel pairs, nearly all in halides, and a like calculation of neutral oxygen vacancies was 0.8 eV off."}, "notes": ["Only the nearest neighbours are listed, so longer bonds may be left out.", "The remaining notes are on the crystal's structure and ground state.", "r²SCAN+rVV10 puts Cu's and Ag's filled d levels too high, so such a compound's gap is typically 0.6 to 1.1 eV too narrow, and can close."], "caution": "Some of these results are doubtful; see the notes after them.", "values": {"host_band_gap_eV": 0.93, "stable_charges": [0, -1], "further_charges_may_be_stable": true, "transition_levels": [{"charges": "0/-1", "above_valence_band_eV": 0.26, "below_conduction_band_eV": 0.67}], "formation_energy_with_fermi_level_at_valence_band_top_eV": {"0": 0.53, "-1": 0.79}, "formation_energy_with_fermi_level_in_mid_gap_eV": 0.32, "growth_for_these_energies": {"favours_the_defect": "most", "chemical_potentials_from_elements_at_0_K_eV": {"Al": -2.49, "Ti": -3.96}, "in_equilibrium_with": ["elemental Se", "solid CuAlSe₂ from the Materials Project", "solid CuAlP₂Se₆ from our own calculations"]}, "unpaired_electrons": {"0": 1, "-1": 0}}, "structure": {"cell": {"a": 7.29, "b": 7.202, "c": 15.276, "alpha": 78.32, "beta": 89.96, "gamma": 76.75}, "sites": [["Cu", "2i", 0.0355, 0.3471, 0.3714], ["Cu", "2i", 0.447, 0.732, 0.8628], ["Ti", "2i", 0.2256, 0.4997, 0.4998], ["Ti", "2i", 0.2727, 0.5028, 0.9999], ["P", "2i", 0.0649, 0.2148, 0.1554], ["P", "2i", 0.4636, 0.6578, 0.6478], ["Se", "2i", 0.0088, 0.4596, 0.8848], ["Se", "2i", 0.0616, 0.2289, 0.529], ["Se", "2i", 0.0925, 0.0806, 0.2943], ["Se", "2i", 0.1534, 0.8667, 0.9257], ["Se", "2i", 0.2516, 0.5549, 0.3283], ["Se", "2i", 0.275, 0.4438, 0.6717], ["Se", "2i", 0.3191, 0.1395, 0.0716], ["Se", "2i", 0.4122, 0.8996, 0.7113], ["Se", "2i", 0.4393, 0.7597, 0.4997], ["Se", "2i", 0.4754, 0.612, 0.1003]], "relaxed_in": "r²SCAN+rVV10", "starting_structure": "a guess, made by putting other elements into another crystal's structure, and relaxing or resizing it with learned potentials"}, "ground_state": {"method": "r²SCAN+rVV10", "program": "our DFT code", "energy_above_hull_meV_per_atom": 0, "magnetic_order": "none"}, "notes_on_the_results": {"notes": ["Charges from +1 to −1 were calculated, in a supercell of 96 atoms whose images lie 11.4 Å apart. There, at one mean-value k-point, away from Γ, VASP relaxed nine defect structures with PBEsol, and then, with r²SCAN+rVV10, the best at each charge that the defect held. A relaxation stops, often at its first step in the second functional, once it is predicted to gain under 4 meV more in the first or 8 meV in the second, and that gain is counted. One that runs out of steps may have up to 50 meV left. The size correction (after Kumagai and Oba) uses a static permittivity of 6.7 to 19.0 by axis, from our DFT code's perturbation theory with r²SCAN. That functional gives this crystal a direct gap of only 0.40 eV, so the permittivity is a rough one, from a coarse k-mesh that avoids the points of high symmetry. Of two sites it is on the one that is lowest at a charge of −1, by 0.07 eV in PBEsol. Its other charges were started only there, and on another site its levels may differ.", "Aligned by the mean electrostatic potential, HSE06's valence-band top lies 0.24 eV below r²SCAN+rVV10's, and its conduction-band bottom 0.32 eV above r²SCAN+rVV10's, whose gap is 0.37 eV with the supercell's settings. Unless it is said below, a deep level stays put while those edges move, so its depth changes by that edge's shift.", "At the level (0/−1) the hole is localised on a pair of Se that were 3.63 Å apart. Its energy is taken from the orbital that it empties, in the distorted cell with that orbital filled, since r²SCAN would spread it out, and moves with the valence-band top from r²SCAN to HSE06. In our tests holes that spread this far over their neighbours came out 0.2 to 0.3 eV too deep in a cell of the usual size. So this acceptor may really be shallow. It isn't known whether the defect can turn positive, since no starting structure put a second hole into the first one's distortion.", "At a charge of −1, it has 6 Se at 2.51 to 2.67 Å, where Ti had 6 Se at 2.48 to 2.71 Å and 2 Cu at 2.93 Å (of which 2 Cu are now 3.19 Å away). At a charge of 0 the defect has the localised hole. It is shared by two Se, which close from 3.63 to 3.43 Å and hold 24% and 19% of its orbital.", "The following capture's numbers are only for information, and aren't settled, since the carrier is loosely trapped, and in GaN such a one's emission came out 0.8 eV too low. At a charge of 0 the defect can capture an electron from the conduction-band bottom, which frees 0.67 eV. The atoms then move, by 2.8 amu^½ Å in mass-weighted distance, and give 0.17 eV to phonons, so the emission peaks at 0.50 eV. Of that relaxation, 0.04 eV is the correction for the cell's size, mostly for the ions' polarisation beyond it. The motion and its forces are only those within the cell. By the forces that set off that motion, the phonons' mean energy is 40 meV, and so the Huang–Rhys factor is 4.3. That makes the band 0.20 eV wide at half its height in the cold, and 0.24 eV at 300 K. The two states' parabolas cross 0.36 eV up, which is the classical barrier to capture without light. Any error in HSE06's gap passes into these energies.", "With the Fermi level less than 0.15 eV below the conduction-band bottom its energy is below zero, so it would form until it had pushed the Fermi level back."]}, "run_times": {"this_property": ["Our DFT code, r²SCAN single point, 2 runs (32 atoms): 12 s (16 k-points) and 31 s (60 k-points) on 16 vCPUs (AMD EPYC).", "Our DFT code, r²SCAN single point with band energies, 3 runs (32 atoms): from 21 s (24 k-points, bands at 4 k-points) to 87 s (36 k-points, bands at 134 k-points) on 16 vCPUs, summing to 2.4 min.", "Our DFT code, HSE06 single point with band energies (32 atoms, 12 k-points, bands at 2 k-points): 5.8 min on 32 vCPUs (Intel Xeon).", "Our DFT code, HSE06 single point (32 atoms, 12 k-points): 4.2 min on 32 vCPUs (Intel Xeon).", "Our DFT code, r²SCAN DFPT permittivity and Born charges with their ground state (32 atoms, 12 k-points): 32 min on 16 vCPUs (AMD EPYC).", "Our DFT code, r²SCAN DFPT Γ-point phonons with their ground state (32 atoms, 12 k-points): 2.6 min on 16 vCPUs (AMD EPYC).", "pydefect, finite-size charge corrections, 15 runs: 2 to 4 s each on 4 vCPUs, summing to 35 s.", "Its runs, timed or not, include those on the perfect crystal, and any on an element, but not those behind its hull of competing phases."]}}